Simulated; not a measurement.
{"formula": "Cs3SrNi2F9", "space_group": "P-3m1", "property": "relaxed structure and formation energy", "method": {"name": "r²SCAN+U (U = 2.4 eV on Ni)", "program": "dft", "known_error": "On oxides and halides with a U in our tests, it missed measured formation enthalpies by 0.03 eV per atom and volumes by 1% on average. Its competing phases and elements may have used any of our builds. Put on one zero, their energies agreed within 0.13 meV per atom in nine of ten, but about one magnetic run in fifty ended in another state."}, "notes": ["A learned potential took the relaxation's first steps, and DFT finished it. No distortion of lower symmetry was looked for, except any that an order of spins or orbitals brings, so the crystal may be unstable against one.", "The hull is built from a list of measured and predicted phases of these elements, in the same method. Most of those were relaxed by a learned potential and then loosely by DFT, which in a few left the potential's cell as it was.", "The energies of the metals with a U, and of O₂, F₂ and Cl₂, each have a shift that is fitted to measured formation enthalpies.", "In our tests on fluorides of Cr and Co, the method favoured the metal's higher valence by about 0.2 eV per metal atom, which bears on the energy above the hull.", "A label such as Cs1 counts that element's sites, in the structure's order.", "The formation energy is relative to bcc Cs, fcc Sr (ferromagnetic in r²SCAN, unlike the real metal; the moments lower that metal by about 8 meV per Sr atom), Ni's fitted energy and F₂'s fitted energy.", "Our list of phases has no other structure of this formula, so none was compared.", "In our tests on five chlorides and bromides, the gap in r²SCAN with a U was up to 1.5 eV too narrow. We have tested no fluoride, whose gap may be several eV too narrow.", "r²SCAN+U can choose the wrong magnetic order, or give one to a crystal that really has none."], "structure": {"cell": {"a": 6.149, "c": 7.575}, "sites": [["Cs", "1a", 0, 0, 0], ["Cs", "2d", "1/3", "2/3", 0.3244], ["Sr", "1b", 0, 0, 0.5], ["Ni", "2d", "1/3", "2/3", 0.8469], ["F", "3e", 0.5, 0, 0], ["F", "6i", 0.1812, 0.8188, 0.6888]], "relaxed_in": "r²SCAN+U (U = 2.4 eV on Ni)", "before_relaxation": {"source": "a calculated one from the Alexandria database", "space_group": "P-3m1", "cell": {"a": 6.227, "c": 7.669}, "sites": [["Cs", "1a", 0, 0, 0], ["Cs", "2d", "1/3", "2/3", 0.3229], ["Sr", "1b", 0, 0, 0.5], ["Ni", "2d", "1/3", "2/3", 0.8451], ["F", "3e", 0.5, 0, 0], ["F", "6i", 0.1806, 0.8194, 0.6879]]}}, "values": {"formation_energy_eV_per_atom": -2.969, "energy_above_hull_meV_per_atom": 32, "band_gap_eV": 5.26, "gap_is_direct": false, "least_direct_gap_eV": 5.33, "density_g_per_cm3": 5.19, "volume_Å3_per_atom": 16.53, "magnetic_order": "antiferromagnetic", "kind_of_order_is_decided_in_this_method": true, "net_moment_μB_per_formula_unit": 0.0, "dimensions_of_bonding": 3, "is_polar": false, "nearest_neighbours_Å": {"Ni–F": 2.01, "Sr–F": 2.4, "Cs–F": 3.03}, "neighbours": {"Cs1": "12 F (6 at 3.05 and 6 at 3.07 Å) [CsF₁₂ cuboctahedron]", "Cs2": "12 F (3 at 3.03, 6 at 3.08 and 3 at 3.20 Å) [CsF₁₂ cuboctahedron]", "Sr": "6 F at 2.40 Å [SrF₆ octahedron]", "Ni": "6 F (3 at 2.01 and 3 at 2.12 Å) [NiF₆ octahedron]", "F1": "2 Ni at 2.12 Å (180° apart) and 4 Cs (2 at 3.03 and 2 at 3.07 Å)", "F2": "1 Ni at 2.01 Å, 1 Sr at 2.40 Å and 4 Cs (1 at 3.05, 2 at 3.08 and 1 at 3.20 Å)"}, "shortest_distances_of_other_pairs_Å": {"Cs–Ni": 3.62, "Cs–Sr": 3.79}, "lowest_mixture_of_other_formulas": [{"formula": "Cs4Ni3F10", "space_group": "Cmce", "share_of_atoms": 0.453, "formation_energy_eV_per_atom": -2.671, "structure_is_from": "the Materials Project"}, {"formula": "Cs7Ni4F15", "space_group": "P2_1/c", "share_of_atoms": 0.347, "formation_energy_eV_per_atom": -2.707, "structure_is_from": "the Materials Project"}, {"formula": "SrF2", "space_group": "Fm-3m", "share_of_atoms": 0.2, "formation_energy_eV_per_atom": -4.254, "structure_is_from": "the Materials Project"}], "energy_above_that_mixture_meV_per_atom": 32}, "notes_on_the_results": {"notes": ["Through its 6 F, Sr shares corners with 6 Ni. Through its 6 F, Ni shares corners with 3 Sr and 3 Ni (Ni–F–Ni 180°). That count leaves out Cs.", "Occupations of the d shells' natural orbitals, out of 1 for each spin, with U = 2.4 eV on Ni: Ni, majority 1.00 × 5 and minority 1.00 × 3, 0.10 × 2.", "The band gap is indirect, from A to K. The least direct gap lies at L."]}, "run_times": {"relaxation_and_ground_state": ["The learned potential PET-OMat, first guess at the structure, which DFT may not use (15 atoms): 16 s on 4 vCPUs (Intel Xeon).", "r²SCAN+U single point, 9 runs: from 8 s (15 atoms, 36 k-points, light settings) to 60 s (15 atoms, 144 k-points, spin-polarised) on 4 vCPUs (Intel Xeon), summing to 4.1 min.", "r²SCAN+U single point, 4 runs (30 atoms, spin-polarised, light settings): from 10 s (18 k-points) to 12 s (32 k-points) on 16 vCPUs (Intel Xeon), summing to 45 s.", "r²SCAN+U relaxation (15 atoms, 36 k-points, spin-polarised, 5 steps): 10 s on 16 vCPUs (Intel Xeon).", "r²SCAN+U single point with band energies, 2 runs (15 atoms, 144 k-points, spin-polarised): 23 s (bands at 17 k-points) and 31 s (bands at 39 k-points) on 16 vCPUs (Intel Xeon).", "Together these used 46 vCPU-minutes."]}}